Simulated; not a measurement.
{"formula": "ScZr2Co3", "space_group": "P-3m1", "property": "magnetic moments under pressure", "method": {"name": "r²SCAN, from cells of slightly less and more volume with the shape and atoms relaxed, at 0 K", "program": "dft", "known_error": "In our tests of r²SCAN on three strongly magnetic metals, the net moment's fall with pressure was within 12% of the measured one in two of them, but three times too small in YFe₂, and in 29 crystals whose d ln m/d ln V was 1 or more, another meta-GGA found no magnetic order in half, and typically differed by a factor of two in the rest."}, "notes": ["The remaining notes are on the crystal's structure and ground state.", "r²SCAN can give a metal moments that are too large, or that the real one lacks, and can choose the wrong order."], "values": {"log_moment_slope_with_log_volume": 1.55, "hydrostatic_bulk_modulus_GPa": 126}, "structure": {"cell": {"a": 4.508, "c": 11.044}, "sites": [["Sc", "2d", "1/3", "2/3", 0.1648], ["Zr", "1a", 0, 0, 0], ["Zr", "1b", 0, 0, 0.5], ["Zr", "2d", "1/3", "2/3", 0.6714], ["Co", "2c", 0, 0, 0.2518], ["Co", "2d", "1/3", "2/3", 0.419], ["Co", "2d", "1/3", "2/3", 0.9174]], "relaxed_in": "r²SCAN", "starting_structure": "a calculated one from the Alexandria database"}, "ground_state": {"method": "r²SCAN", "program": "dft", "energy_above_hull_meV_per_atom": 0, "magnetic_order": "ferromagnetic"}, "notes_on_the_results": {"notes": ["With 2% less and more volume (steps of 0.02 in ln V), and the shape and atoms relaxed, in the same magnetic order, the pressure changes by +2.63 and −2.42 GPa, which is a bulk modulus of 126 GPa. Each 1% of volume changes a by 0.33% and c by 0.33%.", "The integral of the spin density's size, which is 1.03 μB per atom, changes by −3.08% when squeezed and by +3.13% when stretched, so d ln m/d ln V is 1.55. The net moment changes by −0.001 and −0.002 μB per formula unit."]}, "run_times": {"this_property": ["r²SCAN relaxation in a fixed cell, 5 runs (12 atoms, 605 k-points, spin-polarised): from 35 s (1 step) to 52 s (3 steps) on 16 vCPUs (Intel Xeon), summing to 3.7 min."]}}